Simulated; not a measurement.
{"formula": "PtBrCl3", "space_group": "Cc", "property": "refractive index and optical absorption", "method": {"name": "r²SCAN+rVV10 by independent particles, moved to HSE06's gap, without excitons, local fields, phonons or spin–orbit coupling", "program": "dft", "known_error": "In our tests on 54 crystals with direct gaps over 1.2 eV, it missed the refractive index measured below the gap by 3% on average, while Abbe numbers were about a quarter too high, and absorption near the edge was often only half the measured."}, "notes": ["Local fields would lower the index and the absorption most for light polarised perpendicular to its chains. If p, d or f levels of Pt form a band edge, spin–orbit coupling mixes them, which can brighten a weak or forbidden transition, though not one that parity forbids.", "The onsets share the error of HSE06's gap. We have no test on such crystals, and in our tests on nine compounds of Pd, Pt or Ir without moments, none an oxide, fluoride or chloride, HSE06 missed the measured gap by 0.3 eV on average, either way.", "Coordinates of k are in the reciprocal axes of the conventional cell.", "The remaining notes are on the crystal's structure and ground state.", "In our tests on compounds of Rh, Ir, Pd, Pt or Au with oxygen or a halogen, the gap in r²SCAN+rVV10 was typically 30 to 50% narrower than HSE06's, which may itself be too wide."], "caution": "Some of these results are doubtful; see the notes after them.", "structure": {"cell": {"a": 6.995, "b": 14.12, "c": 6.058, "beta": 124.44}, "sites": [["Pt", "4a", 0, 0.061, 0], ["Br", "4a", 0.2488, 0.1802, 0.9995], ["Cl", "4a", 0.2259, 0.0592, 0.4679], ["Cl", "4a", 0.2694, 0.3265, 0.5083], ["Cl", "4a", 0.2716, 0.4394, 0.0331]], "relaxed_in": "r²SCAN+rVV10", "starting_structure": "a calculated one from the Alexandria database"}, "values": {"refractive_index_at_long_wavelengths": 2.44, "electronic_permittivity": 5.94, "refractive_index_at_589_nm": 2.88, "refractive_index_at_589_nm_by_polarisation": {"nearly perpendicular to the bc plane": 2.75, "along b": 2.85, "at 3° from c": 3.04}, "birefringence_at_long_wavelengths": 0.173, "birefringence_at_589_nm": 0.283, "abbe_number": null, "onset_of_direct_absorption_at_1_per_μm_eV": 2.28, "onset_above_band_gap_eV": 0.12, "onset_of_direct_absorption_at_10_per_μm_eV": 2.39, "direct_absorption_at_589_nm_per_μm": 0, "efficiency_of_an_ideal_solar_cell_0.5_μm_thick_by_direct_absorption_percent": 15.8}, "ground_state": {"method": "r²SCAN+rVV10", "program": "dft", "energy_above_hull_meV_per_atom": 12, "magnetic_order": "none"}, "notes_on_the_results": {"notes": ["Every transition is moved up by 0.93 eV, which makes the least direct gap 2.27 eV, as in HSE06. The band gap in HSE06 is 2.17 eV, and without phonons nothing is absorbed between the two.", "The transition across r²SCAN+rVV10's least direct gap, at a point near k = (0.25, 0.95, 0.1), is weak: its Kane energy 2|p|²/m is 0.02 eV, as a mean over polarisations. No transition at that point up to 3.0 eV higher has a mean Kane energy of 1 eV.", "The polarisations' onsets lie close together: their spread, from where one reaches 1 per μm to where all do, is 0.05 eV.", "Up to 9 eV, the mean ε₂, smoothed by 0.1 eV, has peaks of 5.4 at 2.6 eV, 6.0 at 3.4 eV, 8.0 at 5.4 eV and 1.6 at 8.0 eV.", "The mean index rises by 0.2786 from 656 to 486 nm, for an Abbe number of 6.8, which doesn't count, since the crystal absorbs at or near those wavelengths.", "Sunlight (AM1.5G) offers 11.2 mA/cm² above the band gap of 2.17 eV, of which a film 500 nm thick on a mirror, with no reflection at its front, absorbs 9.2 by direct transitions. With only the radiative loss of a perfect absorber with that gap, a film's efficiency would be 15.8%.", "Spin–orbit coupling, which is left out, narrows the least direct gap by 0.08 eV, and may move the onsets by as much.", "The remaining notes are on the crystal's structure and ground state.", "The crystal's relaxation moved far from the starting structure."]}, "run_times": {"this_property": ["HSE06 single point with band energies (10 atoms, 75 k-points, bands at 9 k-points): 48 s on 16 vCPUs (Intel Xeon).", "r²SCAN+rVV10 single point with independent-particle optics (10 atoms, 75 k-points, 102 bands, k·p interpolation between the k-points): 1.7 min on 4 vCPUs (Intel Xeon).", "r²SCAN+rVV10 single point with independent-particle optics (10 atoms, 75 k-points, 1 k-point for the optics, 26 empty bands): 57 s on 4 vCPUs (Intel Xeon).", "Together these used 23 vCPU-minutes."]}}